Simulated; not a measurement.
{"formula": "K2ZnCr4O14·2H2O", "space_group": "P-1", "property": "effective masses", "method": {"name": "r²SCAN without spin–orbit coupling or phonons, as the bare bands' conductivity masses, averaged over each edge's carriers at 300 K", "program": "The DFT code and BoltzTraP2 26.3.1"}, "notes": ["A carrier's mass is the harmonic mean over directions.", "The distance to the next band is the least at one k-point, among the states within 0.1 eV of the edge.", "A density-of-states mass gives the effective density of states at 300 K, and can lie under the conductivity mass where a band isn't parabolic.", "Values are capped at 50 mₑ. A heavier mass is only rough, and the interpolation's noise can make it far too light.", "Coordinates of k are in the reciprocal axes of the conventional cell.", "The remaining notes are on the crystal's structure and ground state.", "In a chromate or an alkali metal's vanadate, the gap in r²SCAN can be too wide, as four were by 15 to 23% in our tests."], "caution": "Some of these results are doubtful; see the notes after them.", "values": {"electron_mass_mₑ": 9.3, "electron_masses_by_direction_mₑ": {"at 6° from [1−10]": 6.3, "at 2° from [110]": 6.6, "at 2° from the normal to the ab plane": "over 50"}, "electron_density_of_states_mass_mₑ": 8.4, "effective_density_of_conduction_states_at_300_K_per_cm3": 6.1e+20, "conduction_bottom_at": "zone-boundary point k = (0, 0, 0.5)", "distance_to_the_next_conduction_band_eV": 0.01, "hole_mass_mₑ": 16, "hole_masses_by_direction_mₑ": {"at 11° from [1−11]": 9.3, "at 23° from [011]": 22, "at 21° from a": 31}, "hole_density_of_states_mass_mₑ": 12, "effective_density_of_valence_states_at_300_K_per_cm3": 9.9e+20, "valence_top_at": "zone-boundary point k = (0.5, 0.5, 0.5)", "distance_to_the_next_valence_band_eV": 0.0}, "structure": {"cell": {"a": 6.731, "b": 7.709, "c": 7.868, "alpha": 88.41, "beta": 80.95, "gamma": 64.11}, "sites": [["K", "2i", 0.2953, 0.2568, 0.3266], ["Zn", "1a", 0, 0, 0], ["Cr", "2i", 0.2552, 0.7972, 0.3388], ["Cr", "2i", 0.2776, 0.4964, 0.8408], ["O", "2i", 0.0291, 0.788, 0.4264], ["O", "2i", 0.151, 0.478, 0.6924], ["O", "2i", 0.166, 0.7132, 0.9259], ["O", "2i", 0.2045, 0.9516, 0.1863], ["O", "2i", 0.2426, 0.0475, 0.8323], ["O", "2i", 0.2815, 0.3407, 0.9831], ["O", "2i", 0.37, 0.8565, 0.4748], ["O", "2i", 0.4418, 0.5628, 0.2516], ["H", "2i", 0.1813, 0.0995, 0.7276], ["H", "2i", 0.2595, 0.1525, 0.8872]], "relaxed_in": "r²SCAN", "starting_structure": "a measured one from the Crystallography Open Database"}, "ground_state": {"method": "r²SCAN", "program": "dft", "energy_above_hull_meV_per_atom": 0, "magnetic_order": "none"}, "notes_on_the_results": {"notes": ["Electrons, whose edge lies at the zone-boundary point k = (0, 0, 0.5): 6.26 mₑ at 6° from [1−10], 6.62 at 2° from [110] and 99 at 2° from the normal to the ab plane, with a harmonic mean of 9.34. Their density-of-states mass, with all bands and valleys, is 8.44 mₑ. At the edge's own wavevector, the next band lies 0.13 eV higher. Among the states within 0.1 eV of the edge, that vertical distance falls to about 0.01 eV."], "on_the_method": {"known_error": "We have no test on bands as narrow as its electrons' and holes', whose masses depend strongly on the functional, and whose real carriers often hop as small polarons."}}, "run_times": {"this_property": ["r²SCAN single point with band energies, 5 runs (27 atoms, 36 k-points): from 16 s (bands at 86 k-points) to 40 s (bands at 320 k-points) on 16 vCPUs (AMD EPYC), summing to 2.2 min.", "BoltzTraP2, band interpolation and Boltzmann transport (27 atoms, 13 bands, 515 irreducible k-points): 8 s on 4 vCPUs (AMD EPYC).", "Together these used 37 vCPU-minutes."]}}